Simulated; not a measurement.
{"formula": "Ni2Pd5Au5", "space_group": "C2/m", "property": "relaxed structure and formation energy", "method": {"name": "r²SCAN", "program": "our DFT code", "known_error": "On magnetic metals in our tests, it missed measured formation enthalpies by 0.08 eV per atom and volumes by 2% on average. Its competing phases and elements may have used any of our builds. Put on one zero, their energies agreed within 0.13 meV per atom in nine of ten, but about one magnetic run in fifty ended in another state."}, "notes": ["A learned potential took the relaxation's first steps, and DFT finished it. No distortion of lower symmetry was looked for, except any that an order of spins or orbitals brings, so the crystal may be unstable against one.", "The values with spin–orbit coupling rest on a further run, with no atom moved and the spins started along c. All the others leave it out. In our tests on six compounds, our DFT code and VASP differed by 0.01 eV per atom on average in the coupling's effect on the formation energy.", "The hull is built from a list of measured and predicted phases of these elements, in the same method. Most of those were relaxed by a learned potential and then loosely by DFT, which in a few left the potential's cell as it was.", "In our tests the cohesive energies of 22 transition metals missed by 0.4 eV per atom on average, and a compound carries its elements' errors in proportion.", "The states at the Fermi level are averaged over about 0.1 eV.", "A label such as Pd1 counts that element's sites, in the structure's order.", "The formation energy is relative to ferromagnetic fcc Ni, fcc Pd (ferromagnetic in r²SCAN, unlike the real metal; the moments lower that metal by about 10 meV per Pd atom) and fcc Au.", "Our list of phases has no other structure of this formula, so none was compared.", "r²SCAN can give a metal moments that are too large, or that the real one lacks, and can choose the wrong order."], "caution": "Some of these results are doubtful; see the notes after them.", "values": {"formation_energy_eV_per_atom": -0.036, "energy_above_hull_meV_per_atom": 56, "cohesive_energy_eV_per_atom": 3.95, "band_gap_eV": 0.0, "states_at_fermi_level_per_eV_per_atom": 0.63, "unenhanced_sommerfeld_coefficient_mJ_per_K2_per_mol_of_atoms": 1.49, "density_g_per_cm3": 14.68, "volume_Å3_per_atom": 15.4, "magnetic_order": "ferromagnetic", "kind_of_order_is_decided_in_this_method": false, "net_moment_μB_per_formula_unit": 2.49, "formation_energy_with_spin_orbit_eV_per_atom": -0.047, "band_gap_with_spin_orbit_eV": 0.0, "states_at_fermi_level_with_spin_orbit_per_eV_per_atom": 0.65, "dimensions_of_bonding": 3, "is_polar": false, "nearest_neighbours_Å": {"Ni–Au": 2.65, "Ni–Pd": 2.66, "Pd–Au": 2.73, "Pd–Pd": 2.73}, "neighbours": {"Ni": "5 Au at 2.65 to 2.80 Å, 5 Pd (2 at 2.66, 1 at 2.70 and 2 at 2.83 Å) and 2 Ni at 2.78 Å [cuboctahedron]", "Pd1": "2 Pd at 2.73 Å, 6 Au (4 at 2.73 and 2 at 2.75 Å) and 4 Ni at 2.83 Å [cuboctahedron]", "Pd2": "3 Ni (2 at 2.66 and 1 at 2.70 Å), 3 Pd (1 at 2.73, 1 at 2.88 and 1 at 2.91 Å) and 6 Au (2 at 2.76, 2 at 2.82 and 2 at 2.86 Å) [cuboctahedron]", "Pd3": "4 Pd (2 at 2.80, 1 at 2.88 and 1 at 2.91 Å) and 8 Au at 2.81 to 2.93 Å [cuboctahedron]", "Au1": "8 Pd (4 at 2.81 and 4 at 2.86 Å) and 4 Au (2 at 2.84 and 2 at 2.86 Å) [cuboctahedron]", "Au2": "3 Ni (1 at 2.65 and 2 at 2.69 Å), 6 Pd at 2.75 to 2.93 Å and 3 Au (2 at 2.84 and 1 at 2.86 Å) [cuboctahedron]", "Au3": "7 Pd at 2.73 to 2.83 Å, 2 Ni at 2.77 and 2.80 Å and 3 Au at 2.84 Å [cuboctahedron]"}, "lowest_mixture_of_other_formulas": [{"formula": "PdAu", "space_group": "I4_1/amd", "share_of_atoms": 0.833, "formation_energy_eV_per_atom": -0.111, "structure_is_from": "our own calculations"}, {"formula": "Ni", "share_of_atoms": 0.167}], "energy_above_that_mixture_meV_per_atom": 56}, "structure": {"cell": {"a": 12.067, "b": 3.922, "c": 8.789, "beta": 117.28}, "sites": [["Ni", "4i", 0.3323, 0, 0.0028], ["Pd", "2a", 0, 0, 0], ["Pd", "4i", 0.0904, 0, 0.7665], ["Pd", "4i", 0.1671, 0, 0.5006], ["Au", "2d", 0, 0.5, 0.5], ["Au", "4i", 0.2483, 0, 0.2336], ["Au", "4i", 0.419, 0, 0.7566]], "relaxed_in": "r²SCAN", "before_relaxation": {"source": "a calculated one from the Alexandria database", "space_group": "C2/m", "cell": {"a": 12.093, "b": 3.982, "c": 8.883, "beta": 117.19}, "sites": [["Ni", "4i", 0.3302, 0, 0.0013], ["Pd", "2a", 0, 0, 0], ["Pd", "4i", 0.0913, 0, 0.7663], ["Pd", "4i", 0.1668, 0, 0.4999], ["Au", "2d", 0, 0.5, 0.5], ["Au", "4i", 0.2481, 0, 0.2356], ["Au", "4i", 0.4205, 0, 0.7583]]}}, "notes_on_the_results": {"notes": ["The magnetic order is undecided, since the lowest states are too close to rank with confidence."]}, "run_times": {"relaxation_and_ground_state": ["The learned potential PET-OMat, first guess at the structure, which DFT may not use (12 atoms): 9 s on 4 vCPUs (AMD EPYC).", "Our DFT code, r²SCAN single point, 2 runs (12 atoms): 47 s (240 k-points, light settings) and 48 s (54 k-points, spin-polarised) on 4 vCPUs (Intel Xeon).", "Our DFT code, r²SCAN single point, 22 runs (spin-polarised): from 17 s (12 atoms, 240 k-points, light settings) to 8.2 min (48 atoms, 160 k-points) on 16 vCPUs, summing to 39 min.", "Our DFT code, r²SCAN relaxation, 3 runs (spin-polarised, 5 steps): from 44 s (12 atoms, 240 k-points) to 5.7 min (48 atoms, 60 k-points) on 16 vCPUs (Intel Xeon), summing to 9.1 min.", "Our DFT code, r²SCAN single point with band energies (12 atoms, 640 k-points, bands at 314 k-points, spin-polarised): 1.8 min on 16 vCPUs (Intel Xeon).", "Our DFT code, r²SCAN single point with density of states (12 atoms, 108 k-points, 864-point k-mesh for the density of states, spin-polarised): 42 s on 16 vCPUs (Intel Xeon).", "Our DFT code, r²SCAN+SOC single point with density of states (12 atoms, 108 k-points, 864-point k-mesh for the density of states): 3.4 min on 16 vCPUs (Intel Xeon).", "Together these used 15 vCPU-hours."]}}